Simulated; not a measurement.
{"formula": "Ba2Se3", "space_group": "I4_1md", "property": "effective masses", "method": {"name": "r²SCAN+rVV10 without spin–orbit coupling or phonons, as the bare bands' conductivity masses, averaged over each edge's carriers at 300 K", "program": "The DFT code and BoltzTraP2 26.3.1", "known_error": "In our tests against HSE06 with spin–orbit coupling, r²SCAN's mean masses were 8% off for the electrons of 12 semiconductors and 13% off for the holes of nine, which were mostly too light."}, "notes": ["A carrier's mass is the harmonic mean over directions.", "The distance to the next band is the least at one k-point, among the states within 0.1 eV of the edge.", "Coordinates of k are in the reciprocal axes of the conventional cell."], "caution": "The crystal's structure or ground state is in some doubt; see the notes after the results.", "values": {"electron_mass_mₑ": 0.53, "electron_masses_by_direction_mₑ": {"in the ab plane": 0.36, "along c": 42}, "electron_density_of_states_mass_mₑ": 3.4, "effective_density_of_conduction_states_at_300_K_per_cm3": 1.6e+20, "conduction_bottom_at": "near k = (0.5, 0, 0)", "distance_to_the_next_conduction_band_eV": 0.0, "hole_mass_mₑ": 1.2, "hole_masses_by_direction_mₑ": {"in the ab plane": 0.82, "along c": 13}, "hole_density_of_states_mass_mₑ": 3.7, "effective_density_of_valence_states_at_300_K_per_cm3": 1.8e+20, "valence_top_at": "near k = (0.5, 0, 0)", "distance_to_the_next_valence_band_eV": 0.27}, "structure": {"cell": {"a": 6.135, "c": 16.841}, "sites": [["Ba", "4a", 0, 0, 0], ["Ba", "4a", 0, 0, 0.3967], ["Se", "4a", 0, 0, 0.1961], ["Se", "8b", 0, 0.3045, 0.8318]], "relaxed_in": "r²SCAN+rVV10", "starting_structure": "a calculated one from the Alexandria database"}, "ground_state": {"method": "r²SCAN+rVV10", "program": "dft", "energy_above_hull_meV_per_atom": 48, "magnetic_order": "none"}, "notes_on_the_results": {"notes": ["The remaining notes are on the crystal's structure and ground state.", "At its size, the gap in r²SCAN+rVV10 is typically 20 to 40% too narrow, by our tests, and can be under half the real one."]}, "run_times": {"this_property": ["r²SCAN+rVV10 single point with band energies, 2 runs (10 atoms, 32 k-points): 10 s (bands at 1 k-point) and 18 s (bands at 27 k-points) on 4 vCPUs (AMD EPYC).", "r²SCAN+rVV10 single point with band energies, 5 runs (10 atoms, 32 k-points): from 21 s (bands at 149 k-points) to 44 s (bands at 251 k-points) on 16 vCPUs, summing to 2.9 min.", "BoltzTraP2, band interpolation and Boltzmann transport (10 atoms, 6 bands, 665 irreducible k-points): 13 s on 4 vCPUs (Intel Xeon).", "Together these used 49 vCPU-minutes."]}}